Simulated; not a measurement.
{"formula": "Pd4Cu5Ag", "space_group": "P4/mmm", "property": "optical response and colour of a metal", "method": {"name": "r²SCAN", "program": "dft", "known_error": "In our tests on 21 metals, its reflectance near 633 nm missed the measured one by 4 percentage points in the median, but by 19 to 28 in copper, TiN and AuAl₂, and in an earlier test by 38 in VN."}, "notes": ["The spectrum is that of independent particles, without local fields or spin–orbit coupling. The free electrons' damping isn't calculated, but taken as 0.1 eV. The transitions between bands are smeared by 0.1 eV, and their lifetimes, which would smooth peaks and dips, are left out.", "A reflectance is a flat surface's at normal incidence, and the colour is that of its mirror reflection in daylight. They and ε are means over polarisations. The film is free-standing and has that mean ε, and the sunlight is AM1.5G. The sphere is far smaller than the wavelength, and a value for a range is a mean over photon energy.", "r²SCAN puts the filled d bands of Cu too high, so any transitions from them begin too low, in a true metal by some tenths of an eV.", "The lowest plasmon is taken as the first energy at which ε₁ rises through zero with an ε₂ under 2, or under 5 if that zero is sharp."], "structure": {"cell": {"a": 3.003, "c": 14.894}, "sites": [["Pd", "2g", 0, 0, 0.0988], ["Pd", "2g", 0, 0, 0.2967], ["Cu", "1c", 0.5, 0.5, 0], ["Cu", "2h", 0.5, 0.5, 0.197], ["Cu", "2h", 0.5, 0.5, 0.3932], ["Ag", "1b", 0, 0, 0.5]], "relaxed_in": "r²SCAN", "starting_structure": "a calculated one from the Alexandria database"}, "values": {"unscreened_plasma_energy_of_free_electrons_eV": 5.84, "least_unscreened_plasma_energy_over_polarisations_eV": 5.72, "polarisation_of_plasmon_and_onset": "none, as they are those of the mean ε", "lowest_plasmon_eV": null, "interband_onset_eV": null, "reflectance_percent": {"450 nm": 56, "550 nm": 62, "633 nm": 64, "650 nm": 64}, "permittivity_at_633_nm": {"ε1": -9.0, "ε2": 18}, "interband_ε2": {"0.5 eV": 18, "0.75 eV": 24, "1 eV": 37, "1.25 eV": 33, "1.5 eV": 25, "2 eV": 17, "3 eV": 9.3, "5 eV": 5.4}, "plasmonic_quality_−ε1/ε2_at_633_nm": 0.49, "colour_CIELAB": {"L*": 83, "a*": 0, "b*": 5, "C*": 5}, "sunlight_absorbed_by_an_opaque_piece_percent": 34, "daylight_through_a_10_nm_film_percent": 27, "width_of_hyperbolic_range_eV": 0.0, "absorption_of_a_small_sphere_in_water_um2_per_um3": {"400 to 700 nm": 20, "700 to 1350 nm": 4.6}, "mean_interband_ε2_from_800_to_2500_nm": 29}, "ground_state": {"method": "r²SCAN", "program": "dft", "energy_above_hull_meV_per_atom": 20, "magnetic_order": "none"}, "notes_on_the_results": {"notes": ["The free electrons' plasma energy is 5.84 eV (5.9 across c and 5.7 along c). The mean ε₁ first rises through zero at 6.98 eV, but with an ε₂ of 2.7 that is too damped to count as a plasmon. With such a loss a zero counts only if its width is under a fifth of its energy, and this one's width is 5.37 eV. The mean ε has no plasmon up to 24 eV.", "Up to 8 eV, the mean ε₂ of the transitions between bands has a local peak of 37 at 1.0 eV. It is already over 1 at 0.3 eV, the lowest energy that is looked at, so no onset is given.", "The absorption of a small sphere of it in water has no strong, clear peak between 0.5 and 5 eV, but rises to 84 μm² per μm³ by 5 eV. The sphere's plasmon needs ε₁ near −3.5 and a small ε₂.", "From 6.91 eV to 7.10 eV, ε₁ is negative for one polarisation and positive for another. But to count as hyperbolic it has to be larger in size than ε₂ in both, and no such range is 0.05 eV wide. Within that stretch it comes nearest at 7.02 eV, where ε is 0.11 + 2.7i across c and −0.11 + 2.5i along c."]}, "run_times": {"this_property": ["r²SCAN single point with independent-particle optics (10 atoms, 392 k-points, 158 bands, k·p interpolation between the k-points): 2.9 min on 4 vCPUs (AMD EPYC)."]}}